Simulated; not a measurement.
{"formula": "BaPd5As2", "space_group": "Immm", "property": "Bader charges", "method": {"name": "r²SCAN, with Bader's analysis of the density", "program": "our DFT code", "known_error": "In our tests on over 100 crystals, our DFT code's and VASP's mean charges of an element differed by 0.01 e in the median, and by about 0.3 e at most, in perchlorates, where our DFT code's match a calculation with all the electrons."}, "notes": ["A Bader charge is not an oxidation state: in a salt it's usually smaller, and in an alloy it also counts how the atoms share the space.", "Our own script averages the atoms' charges, and gives any maximum of the density on a bond between two like atoms of a non-metal or metalloid to those atoms.", "Electrons between the atoms, as in an electride, count as an atom's unless the density has a maximum there."], "values": {"mean_charges_e": {"Ba": 1.32, "Pd": -0.21, "As": -0.12}, "mean_basin_volumes_Å3": {"Ba": 24.4, "Pd": 18.6, "As": 16.9}}, "structure": {"cell": {"a": 4.216, "b": 7.186, "c": 9.997}, "sites": [["Ba", "2a", 0, 0, 0], ["Pd", "2d", 0.5, 0, 0.5], ["Pd", "8l", 0, 0.1895, 0.3424], ["As", "4j", 0.5, 0, 0.2603]], "relaxed_in": "r²SCAN", "starting_structure": "a calculated one from the Open Quantum Materials Database"}, "ground_state": {"method": "r²SCAN", "program": "our DFT code", "energy_above_hull_meV_per_atom": 27, "magnetic_order": "none"}, "run_times": {"this_property": ["Our DFT code, r²SCAN single point with Bader charges (8 atoms, 576 k-points): 30 s on 4 vCPUs (AMD EPYC)."]}}